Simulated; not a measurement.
{"formula": "InGaP2", "space_group": "R3m", "property": "a calculation that gave no result", "of": {"calculation": "a switching path"}, "method": {"name": "a switching path, for the crystal as relaxed in r²SCAN", "program": "The DFT code for the ground state"}, "caution": "The crystal's structure or ground state is in some doubt; see the notes after the results.", "structure": {"cell": {"a": 4.014, "c": 19.761}, "sites": [["In", "3a", 0, 0, 0], ["Ga", "3a", 0, 0, 0.4997], ["P", "3a", 0, 0, 0.1293], ["P", "3a", 0, 0, 0.6187]], "relaxed_in": "r²SCAN", "starting_structure": "a calculated one from the Materials Project"}, "ground_state": {"method": "r²SCAN", "program": "dft", "energy_above_hull_meV_per_atom": 42, "magnetic_order": "none"}, "notes_on_the_results": {"notes": ["The polarisation would be the change from a reference, a non-polar structure halfway to the reversed crystal, and each one that DFT was given couldn't be relaxed, or changed too far as it relaxed. The search found only far references, which take a large shear, or a shift of over 1.2 Å for some atom or 0.56 Å as a root mean square. A real crystal may well not switch by so long a route.", "The remaining notes are on the crystal's structure and ground state.", "Another structure of this formula, one from Alexandria in space group I-42d, lies 30 meV per atom below the crystal.", "At its size, the gap in r²SCAN is typically 20 to 40% too narrow, by our tests, and can be under half the real one."]}, "run_times": {"this_calculation": ["The learned potential PET-OMat, screening of polarisation-switching paths (4 atoms, 2 paths): 9 s on 4 vCPUs (AMD EPYC).", "r²SCAN relaxation, unconverged (4 atoms, 108 k-points, 30 steps): 29 s on 4 vCPUs (AMD EPYC).", "r²SCAN relaxation, 4 runs (4 atoms): from 6 s (108 k-points, 2 steps) to 17 s (500 k-points, 6 steps) on 4 vCPUs (AMD EPYC), summing to 50 s.", "r²SCAN relaxation, 2 runs (4 atoms, 5 steps): 9 s (2,704 k-points) and 21 s (2,916 k-points) on 16 vCPUs (AMD EPYC).", "Together these used 14 vCPU-minutes."]}}